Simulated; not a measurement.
{"title": "First ligand exchange, on Ge(100)-(2×1), with one SH and one H on each dimer, and every SH on the same side of the row: SiMe₃(NMe₂) binds at S–H and loses NMe₂ as HNMe₂", "sort": "first ligand exchange", "process": "Steps of this sort occur in an inhibitor's adsorption for area-selective deposition. These molecules and this surface are one of many combinations that were calculated for comparison, and need not be a working process.", "equation": "S–H* + SiMe₃(NMe₂) → S–SiMe₃* + HNMe₂", "notation": "A star marks what is bound to the surface. Me is methyl and NMe₂ is dimethylamido.", "surface": "Ge(100)-(2×1), with one SH and one H on each dimer, and every SH on the same side of the row", "molecules": ["SiMe₃(NMe₂), (dimethylamino)trimethylsilane (DMATMS)", "HNMe₂, dimethylamine"], "series": [{"series": "on several surfaces: SiMe₃(NMe₂) binds at X–H and loses NMe₂ as HNMe₂", "what_changes": "the surface", "here": "Ge(100)-(2×1), with one SH and one H on each dimer, and every SH on the same side of the row"}], "method": {"slab": "The slab was cut from the bulk crystal, with 7 atomic layers and an H-capped back. The lowest 2 layers and their H are held. The best arrangements from annealing with the learned potential PET-MAD-S were at most 0.01 eV lower in DFT. The cell has r²SCAN+rVV10's own lattice constants. For this record DFT relaxed all but the 32 held atoms of the slab's 84 (Ge₅₆H₂₄S₄), in a periodic cell of 11.31 by 11.31 Å at 90° (1.28 nm²) that is 30 Å high.", "dft": "Plane-wave PAW DFT in our DFT code, with a cutoff of 510 eV (around which the plane waves fade out), a 2×2 mesh of k-points shifted from Γ by 0.5 and 0.5 of a step, Gaussian smearing of 0.01 eV and a dipole correction. Each gas is one molecule in a box, at the same cutoff. Structures were converged on r²SCAN+rVV10's own forces, to 0.03 eV/Å unless a doubt says otherwise, by our optimiser, in which a learned potential only chooses the next point. Each energy is then a single point with a search for lower electronic states, magnetic ones included. The values in HSE06-D3(BJ), rev-vdW-DF2, RPBE and ωB97M-V are such single points on r²SCAN+rVV10's structures, and not those methods' own minima or saddles. RPBE has no dispersion term, so can put a state that dispersion binds, as it does a large adsorbed molecule, far too high. The values on a finer k-mesh are single points on the same structures. VASP 6.6.1 repeated r²SCAN+rVV10's single points, with its own PAW datasets and a cutoff of 600 eV.", "search": "Paths were searched with the potential PET-MAD (PET-MAD-S 1.6, learned from r²SCAN without spin), with D3(BJ) added. From 1 choice of reacting atoms it relaxed 276 poses with the bonds half made, tried to climb from 37 of them to saddles, and drove the bonds from 20 other starts, and found 20 paths, repeats included. A second learned potential made 87 further searches for saddles and relaxed 200 poses of the adsorbed gas. 4 of the lowest paths were then tried in DFT. The record gives one that runs downhill from the gas if there is one, and otherwise the lowest, preferring those without side reactions. Each saddle has a negative curvature in DFT, and was followed down on both sides. A lower path, or another reaction altogether, may exist. Any barrier between the gas and the path's start wasn't searched for in DFT.", "clusters": "A value “on a cluster” is the slab's in ωB97M-V, plus the named method's less ωB97M-V's on C5H19GeNSSi, which is cut from each structure around the reacting atoms, with H on its 3 cut bonds. A gas is its own cluster. Those runs are our DFT code's, all-electron and scalar-relativistic, with the functionals in x2c-TZVPPall with added diffuse functions, and with no counterpoise correction. CCSD(T) is on restricted Hartree–Fock orbitals, with a frozen core and frozen natural orbitals, in x2c-TZVPPall, and MP2 adds the step to x2c-QZVPPall with diffuse functions, without extrapolating. Whatever the cluster leaves out, such as most of a molecule's binding by dispersion, stays the hybrid's. As a test of the cut, the change from r²SCAN+rVV10 to ωB97M-V in the reaction energy differs by 0.06 eV between cluster and slab, or 13% of that value.", "zero_point_terms": "They are harmonic, from the vibrations of 10 atoms at and around the reacting bonds, with all the others held. Each is for r²SCAN+rVV10's own states, and needn't suit a method whose value is between others. None is given for a value whose free molecule isn't wholly among those atoms. ", "warnings": "The optimiser's points go through the program's interface for dynamics, which can warn of a trajectory's energy whenever the search jumps to an unrelated structure. A real change of electronic state at a given structure shows against its single point, and is then listed as a doubt."}, "known_errors": ["This sort of step missed our check against measurements. Against 4 measured apparent activation energies, of silanes with silica's OH and of water with Al–CH₃, with zero-point terms added, r²SCAN+rVV10 was off by 0.27 eV on average (31% of their mean size), and too low in 2. On the same structures the error was 0.26 eV (30%) in HSE06-D3(BJ), 0.28 eV (33%) in rev-vdW-DF2, 0.48 eV (56%) in RPBE. Of 5 differences over 0.3 eV between those cases, r²SCAN+rVV10 had the right sign in 3, and was off by 0.45 eV (55%) on average. One reference was measured in supercritical CO₂, and one is our slope through two measured rates. No barrier of a metal precursor, or on a nitride, was checked. As a rough test of energies, one molecule's ligand exchanges in r²SCAN+rVV10 released this share of a whole cycle's measured heat, which includes the film's condensation: 72% for Al₂O₃.", "In 97 random steps of this kind, searched with one potential, a second search with twice the tries found a path more than 0.1 eV lower, or one with no barrier, in 16, where barriers averaged 0.9 eV. Three slower ones hadn't ended, and neither search can find a mechanism that wasn't among its routes.", "On our structures, mostly of non-metals, VASP's single points repeated 133 of r²SCAN+rVV10's barriers to 0.008 eV on average (1% of their mean size), and 159 reaction energies to 0.012 eV (1%). A finer k-mesh moved such values by under 0.01 eV on average (under 1%), and by 0.17 eV at most.", "Energies are electronic ones, extrapolated to no smearing, with no zero-point, thermal or entropy terms and no spin–orbit coupling. They hold for this slab and coverage, and the slab's size wasn't varied for this case."], "doubts": ["Some of these results are doubtful; see the notes after them."], "reacting_bonds": {"site_and_mechanism": "at an SH bonded to one Ge, with that group's own hydrogen", "bonds_to_form": ["H74–N99", "Si85–S73"], "bonds_to_break": ["S73–H74"], "bonds_free_to_break_or_stay": ["Si85–N99"]}, "outcome": "One saddle was found on the path.", "values": [{"quantity": "barrier, for a part of the step", "definition": "The energy of the saddle less that of intermediate 1.", "eV": {"r²SCAN+rVV10": 0.74, "CCSD(T) on a cluster": 0.66, "HSE06-D3(BJ)": 0.72, "rev-vdW-DF2": 0.72, "RPBE": 0.92, "ωB97M-V": 0.66, "r²SCAN+rVV10 on a finer k-mesh": 0.74, "r²SCAN+rVV10 in VASP": 0.76}, "agreement": "The slab's 4 methods with dispersion span 0.08 eV, or 11% of r²SCAN+rVV10's value.", "zero_point_term_to_add_eV": {"r²SCAN+rVV10": 0.03}}, {"quantity": "saddle's energy from the gas, for a part of the step", "definition": "The energy of the saddle less that of the reactants apart. It's negative where the saddle lies below the gas's level.", "eV": {"r²SCAN+rVV10": 0.0, "CCSD(T) on a cluster": 0.0, "HSE06-D3(BJ)": -0.05, "rev-vdW-DF2": 0.05, "RPBE": 1.13, "ωB97M-V": 0.02, "r²SCAN+rVV10 on a finer k-mesh": 0.0, "r²SCAN+rVV10 in VASP": 0.01}, "agreement": "The slab's 4 methods with dispersion disagree on the sign, and span 0.10 eV."}, {"quantity": "reverse barrier, for a part of the step", "definition": "The energy of the saddle less that of the path's end.", "eV": {"r²SCAN+rVV10": 0.81, "CCSD(T) on a cluster": 0.84, "HSE06-D3(BJ)": 0.96, "rev-vdW-DF2": 0.83, "RPBE": 1.18, "ωB97M-V": 0.87, "r²SCAN+rVV10 on a finer k-mesh": 0.81, "r²SCAN+rVV10 in VASP": 0.82}, "agreement": "The slab's 4 methods with dispersion span 0.15 eV, or 19% of r²SCAN+rVV10's value.", "zero_point_term_to_add_eV": {"r²SCAN+rVV10": 0.01}}, {"quantity": "largest rise", "definition": "Each method's own largest rise from one state to a later one, between the reactants and the products, among the states that it calculated. In r²SCAN+rVV10 it's from intermediate 1 to the saddle.", "eV": {"r²SCAN+rVV10": 0.74, "CCSD(T) on a cluster": 0.66, "HSE06-D3(BJ)": 0.72, "rev-vdW-DF2": 0.72, "RPBE": 1.13, "ωB97M-V": 0.66, "r²SCAN+rVV10 on a finer k-mesh": 0.74, "r²SCAN+rVV10 in VASP": 0.76}, "agreement": "The slab's 4 methods with dispersion span 0.08 eV, or 11% of r²SCAN+rVV10's value.", "zero_point_term_to_add_eV": {"r²SCAN+rVV10": 0.03}}, {"quantity": "adsorption energy", "definition": "The energy of the path's start less that of the reactants apart. It's negative where the gas binds, before it reacts. Only places near the reacting sites were searched.", "eV": {"r²SCAN+rVV10": -0.59, "CCSD(T) on a cluster": -0.54, "HSE06-D3(BJ)": -0.63, "rev-vdW-DF2": -0.55, "RPBE": 0.27, "ωB97M-V": -0.51, "r²SCAN+rVV10 on a finer k-mesh": -0.59, "r²SCAN+rVV10 in VASP": -0.6}, "agreement": "The slab's 4 methods with dispersion agree on the sign, and span 0.12 eV, or 20% of r²SCAN+rVV10's value. RPBE, without dispersion, has the opposite sign to r²SCAN+rVV10."}, {"quantity": "reaction energy", "definition": "The energy of the products apart less that of the reactants apart. It's negative where the step releases energy. The surface after was relaxed from this path's end, and may not be in its lowest form.", "eV": {"r²SCAN+rVV10": -0.44, "CCSD(T) on a cluster": -0.46, "HSE06-D3(BJ)": -0.6, "rev-vdW-DF2": -0.42, "RPBE": -0.12, "ωB97M-V": -0.45, "r²SCAN+rVV10 on a finer k-mesh": -0.44, "r²SCAN+rVV10 in VASP": -0.44}, "agreement": "The slab's 4 methods with dispersion agree on the sign, and span 0.18 eV, or 41% of r²SCAN+rVV10's value. RPBE, without dispersion, has the same sign as r²SCAN+rVV10."}, {"quantity": "reaction energy before anything leaves", "definition": "The energy of the path's end less that of the reactants apart.", "eV": {"r²SCAN+rVV10": -0.81, "CCSD(T) on a cluster": -0.84, "HSE06-D3(BJ)": -1.01, "rev-vdW-DF2": -0.78, "RPBE": -0.05, "ωB97M-V": -0.84, "r²SCAN+rVV10 on a finer k-mesh": -0.81, "r²SCAN+rVV10 in VASP": -0.81}, "agreement": "The slab's 4 methods with dispersion agree on the sign, and span 0.23 eV, or 28% of r²SCAN+rVV10's value. RPBE, without dispersion, has the same sign as r²SCAN+rVV10."}, {"quantity": "desorption energy of what leaves", "definition": "The energy of the products apart less that of the path's end. It includes the surface's relaxation afterwards, and no barrier to it was searched for.", "eV": {"r²SCAN+rVV10": 0.36, "CCSD(T) on a cluster": 0.39, "HSE06-D3(BJ)": 0.41, "rev-vdW-DF2": 0.36, "RPBE": -0.07, "ωB97M-V": 0.39, "r²SCAN+rVV10 on a finer k-mesh": 0.36, "r²SCAN+rVV10 in VASP": 0.37}, "agreement": "The slab's 4 methods with dispersion agree on the sign, and span 0.05 eV, or 14% of r²SCAN+rVV10's value. RPBE, without dispersion, has the opposite sign to r²SCAN+rVV10."}], "notes": ["Where two minima follow each other on the path, the saddle between them wasn't located. They can differ in conformation or in bonding.", "A separate search over sites and conformers found no product of this equation alone that lies more than 0.05 eV below this path's.", "No rate is given, since the barrier or the vibrations that were calculated don't support one."], "states": {"about": "All of these are r²SCAN+rVV10's, unless a key names another method. An atom's number is its place in the cell, and a bonded neighbour is any atom within about 1.3 times the sum of the covalent radii, which at a saddle can be a mere contact. Energies count from the surface before the step, with any arriving gas far away. An imaginary wavenumber is from DFT's curvature along a direction that the optimiser's model gave, so its size is a lower limit. Stiff vibrations are the harmonic ones above 1300 cm⁻¹, of the atoms around the reacting bonds alone. Bader's charges are left out where their basins were doubtful, and on a slab with covalent bonds between like atoms, where their signs can mislead. Löwdin's are on another scale, and are too positive by the electrons that their orbitals miss, as their mean shows. A slab's gap and edges are those of the whole thin slab at its k-points, surface states and underside included, so they aren't the material's own. Those points omit Γ, so they can overstate even the slab's gap, and serve only to compare states. Where a molecule has no bound empty level, its LUMO is a state of its box. The dipole is the whole cell's, and is positive where its positive end is on top.", "in_order": [{"state": "the surface before the step", "is": "a minimum", "lengths_Å": {"S73–H74": 1.35}, "stiff_vibrations_per_cm": [2658], "bonded_neighbours_Å": {"S73": "H74 1.35, Ge49 2.26", "H74": "S73 1.35"}, "loewdin_charges_e": {"S73": -0.21, "H74": 0.16, "mean of all atoms": 0.03}, "gap_eV": {"r²SCAN+rVV10": 1.38, "HSE06-D3(BJ)": 1.78}, "band_edges_from_the_vacuum_eV": {"r²SCAN+rVV10": {"highest_filled": -5.39, "lowest_empty": -4.02}, "HSE06-D3(BJ)": {"highest_filled": -5.61, "lowest_empty": -3.83}}, "dipole_e_Å": -0.36}, {"state": "the arriving gas", "is": "a molecule of SiC₅H₁₅N", "lengths_Å": {"Si85–N99": 1.73}, "bonded_neighbours_Å": {"Si85": "N99 1.73, C90 1.87, C86 1.87, C94 1.88", "N99": "C100 1.45, C98 1.45, Si85 1.73"}, "loewdin_charges_e": {"Si85": 1.33, "N99": -0.48, "mean of all atoms": 0.03}, "homo_lumo_gap_eV": {"r²SCAN+rVV10": 4.76, "HSE06-D3(BJ)": 5.12}}, {"state": "the path's start", "is": "a minimum", "energy_eV": -0.59, "lengths_Å": {"H74–N99": 1.74, "Si85–S73": 4.3, "S73–H74": 1.43, "Si85–N99": 1.77}, "stiff_vibrations_per_cm": [1804], "bonded_neighbours_Å": {"S73": "H74 1.43, Ge49 2.23", "H74": "S73 1.43", "Si85": "N99 1.77, C94 1.87, C86 1.87, C90 1.87", "N99": "C100 1.46, C98 1.46, Si85 1.77"}, "loewdin_charges_e": {"S73": -0.3, "H74": 0.15, "Si85": 1.31, "N99": -0.43, "mean of all atoms": 0.03}, "gap_eV": {"r²SCAN+rVV10": 1.36, "HSE06-D3(BJ)": 1.76}, "dipole_e_Å": 0.18}, {"state": "intermediate 1", "is": "a minimum", "energy_eV": -0.74, "lengths_Å": {"H74–N99": 1.1, "Si85–S73": 4.29, "S73–H74": 1.95, "Si85–N99": 1.85}, "stiff_vibrations_per_cm": [1381, 1460, 2179], "bonded_neighbours_Å": {"S73": "Ge49 2.17", "H74": "N99 1.10", "Si85": "N99 1.85, C94 1.85, C86 1.85, C90 1.86", "N99": "H74 1.10, C100 1.48, C98 1.48, Si85 1.85"}, "loewdin_charges_e": {"S73": -0.57, "H74": 0.27, "Si85": 1.3, "N99": -0.32, "mean of all atoms": 0.03}, "gap_eV": {"r²SCAN+rVV10": 1.31, "HSE06-D3(BJ)": 1.72}, "dipole_e_Å": 0.95}, {"state": "the saddle", "is": "a saddle", "energy_eV": 0.0, "lengths_Å": {"H74–N99": 1.02, "Si85–S73": 2.55, "S73–H74": 2.37, "Si85–N99": 2.1}, "angles_deg": {"S73–H74–N99": 105, "Si85–N99–H74": 100, "H74–S73–Si85": 61, "N99–Si85–S73": 74}, "imaginary_wavenumber_per_cm": 69, "stiff_vibrations_per_cm": [1416, 3356], "bonded_neighbours_Å": {"S73": "Ge49 2.20, Si85 2.55", "H74": "N99 1.02", "Si85": "C94 1.87, C86 1.90, C90 1.91, N99 2.10, S73 2.55", "N99": "H74 1.02, C98 1.48, C100 1.48, Si85 2.10"}, "loewdin_charges_e": {"S73": -0.48, "H74": 0.32, "Si85": 1.16, "N99": -0.3, "mean of all atoms": 0.03}, "gap_eV": {"r²SCAN+rVV10": 1.34, "HSE06-D3(BJ)": 1.75}, "dipole_e_Å": 0.46}, {"state": "the path's end", "is": "a minimum", "energy_eV": -0.81, "lengths_Å": {"H74–N99": 1.01, "Si85–S73": 2.18, "S73–H74": 3.08, "Si85–N99": 4.28}, "stiff_vibrations_per_cm": [1473, 3497], "bonded_neighbours_Å": {"S73": "Si85 2.18, Ge49 2.25", "H74": "N99 1.01", "Si85": "C90 1.86, C94 1.86, C86 1.87, S73 2.18", "N99": "H74 1.01, C100 1.45, C98 1.45"}, "loewdin_charges_e": {"S73": -0.34, "H74": 0.29, "Si85": 1.14, "N99": -0.39, "mean of all atoms": 0.03}, "gap_eV": {"r²SCAN+rVV10": 1.36, "HSE06-D3(BJ)": 1.76}, "dipole_e_Å": -0.14}, {"state": "the surface after the step", "is": "a minimum", "lengths_Å": {"Si85–S73": 2.17}, "bonded_neighbours_Å": {"S73": "Si85 2.17, Ge49 2.25", "Si85": "C94 1.86, C90 1.87, C86 1.87, S73 2.17"}, "loewdin_charges_e": {"S73": -0.33, "Si85": 1.14, "mean of all atoms": 0.03}, "gap_eV": {"r²SCAN+rVV10": 1.36, "HSE06-D3(BJ)": 1.77}, "band_edges_from_the_vacuum_eV": {"r²SCAN+rVV10": {"highest_filled": -4.93, "lowest_empty": -3.57}, "HSE06-D3(BJ)": {"highest_filled": -5.16, "lowest_empty": -3.39}}, "dipole_e_Å": -0.04}, {"state": "the leaving gas", "is": "a molecule of C₂H₇N", "lengths_Å": {"H74–N99": 1.01}, "stiff_vibrations_per_cm": [1477, 3516], "bonded_neighbours_Å": {"H74": "N99 1.01", "N99": "H74 1.01, C100 1.45, C98 1.45"}, "loewdin_charges_e": {"H74": 0.31, "N99": -0.41, "mean of all atoms": 0.04}, "homo_lumo_gap_eV": {"r²SCAN+rVV10": 5.15, "HSE06-D3(BJ)": 5.6}}]}, "structures": {"about": "Positions in Å of the reacting groups and the atoms that hold them, with the vacuum along +z. The slab is periodic in its plane, so two bonded atoms may be printed a cell apart. The minima and saddles are r²SCAN+rVV10's.", "the path's start": "Ge49 6.21 5.13 15.30; S73 5.59 5.99 17.26; H74 6.14 5.09 18.21; Si85 7.81 3.29 19.77; C86 9.29 4.11 18.98; H87 9.84 4.72 19.70; H88 9.99 3.36 18.59; H89 9.01 4.75 18.14; C90 8.26 2.74 21.50; H91 9.05 1.99 21.47; H92 7.41 2.30 22.02; H93 8.63 3.57 22.11; C94 7.12 1.84 18.82; H95 6.50 2.16 17.98; H96 6.50 1.21 19.46; H97 7.92 1.21 18.42; C98 5.21 4.08 20.25; N99 6.53 4.51 19.81; C100 6.88 5.80 20.40; H101 4.46 4.82 19.95; H102 5.15 3.97 21.34; H103 4.94 3.13 19.78; H104 7.84 6.14 20.03; H105 6.91 5.76 21.49; H106 6.13 6.55 20.12", "the saddle": "Ge49 6.20 5.15 15.33; S73 5.54 5.97 17.26; H74 3.96 4.89 18.67; Si85 6.37 4.50 19.17; C86 8.09 5.15 18.73; H87 8.25 6.14 19.17; H88 8.84 4.47 19.16; H89 8.27 5.24 17.66; C90 6.69 4.38 21.04; H91 7.68 3.93 21.18; H92 5.98 3.79 21.61; H93 6.75 5.37 21.51; C94 6.13 2.77 18.50; H95 5.86 2.77 17.44; H96 5.37 2.19 19.03; H97 7.08 2.23 18.60; C98 3.62 3.98 20.47; N99 4.36 4.93 19.61; C100 4.17 6.31 20.12; H101 2.55 4.17 20.38; H102 3.92 4.11 21.50; H103 3.82 2.96 20.15; H104 4.64 7.02 19.44; H105 4.62 6.39 21.11; H106 3.11 6.55 20.19", "the path's end": "Ge49 6.20 5.13 15.30; S73 5.48 5.96 17.26; H74 2.68 5.54 18.49; Si85 6.52 4.91 18.87; C86 8.36 5.22 18.75; H87 8.60 6.26 18.98; H88 8.89 4.59 19.47; H89 8.77 5.00 17.76; C90 5.81 5.72 20.39; H91 6.23 5.25 21.29; H92 4.72 5.61 20.41; H93 6.06 6.78 20.43; C94 6.12 3.10 18.84; H95 6.33 2.63 17.87; H96 5.07 2.93 19.06; H97 6.72 2.57 19.59; C98 1.09 5.32 19.73; N99 2.39 5.88 19.40; C100 2.38 7.33 19.41; H101 0.27 5.70 19.10; H102 0.84 5.56 20.77; H103 1.12 4.23 19.64; H104 3.34 7.71 19.07; H105 2.21 7.69 20.43; H106 1.59 7.77 18.77"}, "notes_on_the_results": {"doubts": ["S73–H74 parted between the path's start and intermediate 1, where no saddle was located, so the saddles given are those of other parts of the step.", "Another proposed path, which might be lower, came to nothing in DFT. What stays took another site.", "One of the potential's lowest adsorbed complexes reacted as DFT relaxed it, by this step or another, so there may be a way with no barrier, or a deeper well before the saddle.", "The barrier counts from intermediate 1, in which a bond has already changed, and which lies 0.15 eV below the whole adsorbed gas."]}, "run_times": ["search for the step's paths with the learned potential PET-MAD and D3(BJ) (106 atoms): 2,902 s on 16 vCPUs (Intel Xeon).", "first guesses at the step's saddles with the learned potential PET-MAD and D3(BJ) (106 atoms): 375 s on 16 vCPUs (AMD EPYC).", "searches for saddles and their ends with a learned potential, and not DFT, 2 runs (106 atoms): 14 to 99 s each on one shared H100.", "relaxations with a learned potential, and not DFT, 2 runs (96 to 106 atoms): 18 to 29 s each on one shared H100.", "checks of the proposed structures with the learned potential PET-MAD and D3(BJ), 2 runs (106 atoms): 27 to 79 s each on 8 vCPUs (AMD EPYC).", "r²SCAN+rVV10 relaxation in our DFT code, with the learned potential PET-MAD choosing the steps, 10 runs (84 to 106 atoms): 76 to 341 s each on 16 vCPUs (AMD EPYC, Intel Xeon).", "r²SCAN+rVV10 single point in our DFT code, with a search for lower electronic states, 14 runs (84 to 106 atoms): 146 to 507 s each on 16 vCPUs (AMD EPYC, Intel Xeon).", "r²SCAN+rVV10 relaxation of a molecule in our DFT code, with the learned potential PET-MAD choosing the steps, 3 runs (10 to 22 atoms): 21 to 166 s each on 8 vCPUs (AMD EPYC, Intel Xeon).", "r²SCAN+rVV10 single point of a molecule in our DFT code, with a search for lower electronic states, 5 runs (10 to 22 atoms): 21 to 105 s each on 8 vCPUs (AMD EPYC, Intel Xeon).", "r²SCAN+rVV10 search for saddles and their ends in our DFT code, with the learned potential PET-MAD choosing the steps (106 atoms): 4,708 s on 16 vCPUs (AMD EPYC).", "search for the lowest product with the learned potential PET-MAD and D3(BJ) (106 atoms): 428 s on 16 vCPUs (Intel Xeon).", "rev-vdW-DF2 single point of a molecule in our DFT code, with a search for lower electronic states, 2 runs (10 to 22 atoms): 20 to 53 s each on 8 vCPUs (AMD EPYC, Intel Xeon).", "RPBE single point of a molecule in our DFT code, with a search for lower electronic states, 2 runs (10 to 22 atoms): 12 to 16 s each on 8 vCPUs (AMD EPYC).", "HSE06-D3(BJ) single point of a molecule in our DFT code, with a search for lower electronic states (22 atoms): 12 s on one H200.", "ωB97M-V single point of a molecule in our DFT code, with a search for lower electronic states (22 atoms): 13 s on one H200.", "HSE06-D3(BJ) single point of a molecule in our DFT code, with a search for lower electronic states (10 atoms): 31 s on 8 vCPUs (AMD EPYC).", "ωB97M-V single point of a molecule in our DFT code, with a search for lower electronic states (10 atoms): 207 s on 8 vCPUs (Intel Xeon).", "rev-vdW-DF2 single point in our DFT code, with a search for lower electronic states, 2 runs (84 to 106 atoms): 109 to 124 s each on 16 vCPUs (AMD EPYC, Intel Xeon).", "RPBE single point in our DFT code, with a search for lower electronic states, 2 runs (84 to 106 atoms): 104 to 123 s each on 16 vCPUs (AMD EPYC).", "HSE06-D3(BJ) single point in our DFT code, with a search for lower electronic states, 2 runs (84 to 106 atoms): 24 to 28 s each on one H200.", "ωB97M-V single point in our DFT code, with a search for lower electronic states, 2 runs (84 to 106 atoms): 65 s each on one H200.", "r²SCAN+rVV10 single point in our DFT code, with a search for lower electronic states, 2 runs (84 to 106 atoms): 206 to 260 s each on 32 vCPUs (AMD EPYC).", "rev-vdW-DF2 single points on 4 structures in our DFT code, with a search for lower electronic states (106 atoms): 713 s on 16 vCPUs (AMD EPYC).", "RPBE single points on 4 structures in our DFT code, with a search for lower electronic states (106 atoms): 509 s on 16 vCPUs (Intel Xeon).", "HSE06-D3(BJ) single points on 4 structures in our DFT code, with a search for lower electronic states (106 atoms): 109 s on one H200.", "ωB97M-V single points on 4 structures in our DFT code, with a search for lower electronic states (106 atoms): 267 s on one H200.", "r²SCAN+rVV10 single points on 4 structures in our DFT code, with a search for lower electronic states (106 atoms): 1,047 s on 32 vCPUs (Intel Xeon).", "r²SCAN+rVV10 force constants by finite differences in our DFT code, 6 runs (84 to 106 atoms): 436 to 1,909 s each on 16 vCPUs (AMD EPYC).", "r²SCAN+rVV10 force constants by finite differences in our DFT code, 2 runs (10 to 22 atoms): 111 to 260 s each on 8 vCPUs (AMD EPYC).", "single points of a molecule or a capped cluster in HSE06-D3(BJ), ωB97M-V, r²SCAN+rVV10, in a triple-zeta basis, in our DFT code, 8 runs (6 to 28 atoms): 6 to 62 s each on 8 vCPUs (AMD EPYC, Intel Xeon).", "CCSD(T) of a molecule or a capped cluster in a triple-zeta basis, with MP2 in a quadruple-zeta one, in our DFT code, 2 runs (6 to 10 atoms): 8 to 14 s each on 8 vCPUs (AMD EPYC).", "CCSD(T) of a molecule or a capped cluster in a triple-zeta basis, with MP2 in a quadruple-zeta one, in our DFT code, 2 runs (18 to 22 atoms): 46 to 127 s each on 16 vCPUs (AMD EPYC).", "CCSD(T) of a molecule or a capped cluster in a triple-zeta basis, with MP2 in a quadruple-zeta one, in our DFT code, 4 runs (28 atoms): 93 to 455 s each on 32 vCPUs (AMD EPYC, Intel Xeon)."]}